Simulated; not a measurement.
{"formula": "CaYIr2Ga", "space_group": "Imm2", "property": "relaxed structure and formation energy", "method": {"name": "r²SCAN", "program": "our DFT code", "known_error": "On alloys and other crystals with few anions or none in our tests, it missed measured formation enthalpies by 0.05 eV per atom and volumes by 1.5% on average. Its competing phases and elements may have used any of our builds. Put on one zero, their energies agreed within 0.13 meV per atom in nine of ten, but about one magnetic run in fifty ended in another state."}, "notes": ["A learned potential took the relaxation's first steps, and DFT finished it. No distortion of lower symmetry was looked for, except any that an order of spins or orbitals brings, so the crystal may be unstable against one.", "The values with spin–orbit coupling rest on a further run, with no atom moved. All the others leave it out. In our tests on six compounds, our DFT code and VASP differed by 0.01 eV per atom on average in the coupling's effect on the formation energy.", "The hull is built from a list of measured and predicted phases of these elements, in the same method. Most of those were relaxed by a learned potential and then loosely by DFT, which in a few left the potential's cell as it was.", "In our tests the cohesive energies of 22 transition metals missed by 0.4 eV per atom on average, and a compound carries its elements' errors in proportion.", "The states at the Fermi level are averaged over about 0.1 eV.", "The formation energy is relative to fcc Ca, hcp Y (ferromagnetic in r²SCAN, unlike the real metal; the moments lower that metal by about 40 meV per Y atom), fcc Ir and α-Ga.", "Our list of phases has no other structure of this formula, so none was compared."], "values": {"formation_energy_eV_per_atom": -0.788, "energy_above_hull_meV_per_atom": 3, "cohesive_energy_eV_per_atom": 5.45, "band_gap_eV": 0.0, "states_at_fermi_level_per_eV_per_atom": 0.55, "unenhanced_sommerfeld_coefficient_mJ_per_K2_per_mol_of_atoms": 1.29, "density_g_per_cm3": 9.61, "volume_Å3_per_atom": 20.16, "magnetic_order": "none", "formation_energy_with_spin_orbit_eV_per_atom": -0.775, "band_gap_with_spin_orbit_eV": 0.0, "states_at_fermi_level_with_spin_orbit_per_eV_per_atom": 0.54, "dimensions_of_bonding": 3, "is_polar": true, "nearest_neighbours_Å": {"Ir–Ga": 2.55, "Y–Ir": 2.96, "Ca–Ir": 2.97}, "neighbours": {"Ca": "6 Ir (2 at 2.97 and 4 at 3.01 Å), 4 Ga (2 at 3.26 and 2 at 3.38 Å) and 5 Y (1 at 3.48 and 4 at 3.62 Å)", "Y": "6 Ir (4 at 2.96 and 2 at 3.04 Å), 4 Ga (2 at 3.29 and 2 at 3.36 Å) and 5 Ca (1 at 3.48 and 4 at 3.62 Å)", "Ir": "2 Ga at 2.55 Å, 2 Ir at 2.67 and 3.09 Å, 3 Y (2 at 2.96 and 1 at 3.04 Å) and 3 Ca (1 at 2.97 and 2 at 3.01 Å)", "Ga": "4 Ir at 2.55 Å, 4 Ca (2 at 3.26 and 2 at 3.38 Å) and 4 Y (2 at 3.29 and 2 at 3.36 Å) [distorted icosahedron]"}, "lowest_mixture_of_other_formulas": [{"formula": "Ca3Ir2Ga2", "space_group": "Pbcm", "share_of_atoms": 0.467, "formation_energy_eV_per_atom": -0.649, "structure_is_from": "Alexandria"}, {"formula": "Y2Ir2Ga", "space_group": "Immm", "share_of_atoms": 0.333, "formation_energy_eV_per_atom": -0.942, "structure_is_by_analogy": true}, {"formula": "YIr2", "space_group": "Fd-3m", "share_of_atoms": 0.2, "formation_energy_eV_per_atom": -0.872, "structure_is_from": "the Materials Project"}], "energy_above_that_mixture_meV_per_atom": 3}, "structure": {"cell": {"a": 4.046, "b": 5.766, "c": 8.64}, "sites": [["Ca", "2a", 0, 0, 0], ["Y", "2a", 0, 0, 0.4031], ["Ir", "4d", 0, 0.2684, 0.7064], ["Ga", "2b", 0, 0.5, 0.2038]], "relaxed_in": "r²SCAN", "before_relaxation": {"source": "a calculated one from the Open Quantum Materials Database", "space_group": "Imm2", "cell": {"a": 4.068, "b": 5.819, "c": 8.696}, "sites": [["Ca", "2a", 0, 0, 0], ["Y", "2a", 0, 0, 0.408], ["Ir", "4d", 0, 0.2721, 0.707], ["Ga", "2b", 0, 0.5, 0.2054]]}}, "notes_on_the_results": {"notes": ["No lower state came from starting with parallel or opposed spins."]}, "run_times": {"relaxation_and_ground_state": ["The learned potential PET-MAD, first guess at the structure, which DFT may not use (5 atoms): 13 s on 4 vCPUs (AMD EPYC).", "Our DFT code, r²SCAN single point, 9 runs: from 9 s (5 atoms, 288 k-points, light settings) to 32 s (10 atoms, 144 k-points, spin-polarised, light settings) on 4 vCPUs (AMD EPYC), summing to 2.5 min.", "Our DFT code, r²SCAN single point, 3 runs (10 atoms, spin-polarised, light settings): from 15 s to 17 s (both of those: 144 k-points) on 16 vCPUs (AMD EPYC), summing to 47 s.", "Our DFT code, r²SCAN relaxation (5 atoms, 576 k-points, 6 steps): 13 s on 16 vCPUs (AMD EPYC).", "Our DFT code, r²SCAN single point with band energies (5 atoms, 576 k-points, bands at 331 k-points): 25 s on 4 vCPUs (AMD EPYC).", "Our DFT code, r²SCAN single point with density of states (5 atoms, 256 k-points, 2,048-point k-mesh for the density of states): 19 s on 4 vCPUs (AMD EPYC).", "Our DFT code, r²SCAN+SOC single point with density of states (5 atoms, 256 k-points, 2,048-point k-mesh for the density of states): 30 s on 16 vCPUs (AMD EPYC).", "Together these used 38 vCPU-minutes."]}}